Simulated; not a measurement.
{"material": "amorphous Zr₀.₇Ti₀.₃O₂ on GaP", "family": "amorphous insulators on silicon, germanium and other cubic channels", "design": {"channel": "GaP", "host": "Zr", "guest": "Ti", "share": 0.3, "nitrogen": 0}, "what": "one periodic stack of amorphous Zr₀.₇Ti₀.₃O₂ and GaP(001), with two interfaces", "formula": "Ga48Ti12Zr28O92P40", "method": "A stack is periodic, with two abrupt interfaces on GaP(001), and has no native oxide, interlayer, hydrogen or fixed charge. Both of the channel's faces end in Ga. The insulator has just enough extra anions to take the electrons of the faces' cut bonds. The insulator was melted and quenched between the faces by the learned potential PET-MAD, with every mass set to 25 u, under restraints that keep the channel whole, its back bonds free of anions, the anions apart and the film unpolarised. Then r²SCAN relaxed it for up to about eight steps at one k-point, with the channel's inner planes held, and lined up the two sides by the potentials at their atoms. The insulator's edges are medians over 6 cells of the glass alone, which PET-MAD quenched and r²SCAN relaxed. They are from PBE0 with 1/ε∞ of exact exchange, in one snapshot of PET-MAD's zero-point and 300 K vibrations. The channel's edges are HSE06's at r²SCAN's lattice, with the valence edge raised as spin–orbit coupling raises r²SCAN's. The code is our DFT code, but for the channel's lattice and spin–orbit shift and the glass's ε∞, which are VASP's.", "check_against_measurements": {"summary": "This method failed its check, against internal photoemission from one group on 12 channels and photoemission from seven groups on silicon. Between channels, a change in the insulator's conduction edge over the channel's valence edge was 0.68 eV off (root mean square), where 0.5 was allowed and predicting no change gives 0.70. A change of insulator was 0.69 eV off for electrons, against 0.64, and 0.87 for holes, against 0.92. Without silica, both were about twice as far off as predicting no change. Against internal photoemission, the conduction edges of insulators other than silica lay 0.5 eV too low on silicon, on average, and 0.5 eV too high on germanium. Barriers for holes were 0.7 eV too high on average, and Al₂O₃'s and HfO₂'s on silicon 0.9 to 2.3 eV too high. Nine of the alloy channels weren't compared, SiGe among them. The channel's gap, which the barrier for electrons subtracts, is unchecked, as are the density, the permittivity and the bonds.", "properties": {}}, "caveats": ["The potential feels no long-range field, and it sets where the ions near the interface end up, and so the interface's dipole. Melting eight pairs again in r²SCAN moved their mean barriers by up to 0.7 eV, and the standard errors leave that out.", "A stack has a gap if r²SCAN gives it over 0.3 eV at its one k-point. The others are averaged in, and the mean is unsound if they are the majority.", "By our own rule, a cell is partly crystallised if its cations' strongest Bragg peak is over half a perfect crystal's. Glassy ones have 0.15 to 0.4 of it, and some lie between.", "The hybrid's gaps of these glasses can miss those of real films by about 2 eV either way. Silica's is 9.9 eV against a measured 8.9 (Afanas'ev and Stesmans, 2000)."], "this_stack": {"electron_barrier_ev": 0.677, "hole_barrier_ev": 2.062, "r2scan_gap_at_one_k_point_ev": 2.058}, "mean_of_all_stacks": {"electron_barrier_ev": 0.54, "hole_barrier_ev": 2.2, "percent_with_a_gap": 100.0}, "partly_crystallised": false, "strongest_bragg_peak_of_the_cations": 0.305, "mean_atom_of_the_channel_faces": {"bonds_to_insulator_anions": 2.0, "bonds_to_insulator_cations": 0.062, "bonds_along_the_face": 0.0, "share_with_under_four_bonds": 0.0}, "largest_force_left_ev_angstrom": 0.092, "quench_ps": 13.8, "structure_from_learned_potential": {"lattice_angstrom": [[10.9, 0.0, 0.0], [0.0, 10.9, 0.0], [0.0, 0.0, 31.265]], "sites_fractional": [["Ga", 0.9749, 0.0194, 0.4422], ["Ga", 0.2746, 0.2557, 0.4348], ["Ga", 0.0122, 0.4992, 0.4345], ["Ga", 0.2756, 0.793, 0.4391], ["Ga", 0.4993, 0.0005, 0.4294], ["Ga", 0.7108, 0.2286, 0.4318], ["Ga", 0.4788, 0.4797, 0.4437], ["Ga", 0.7675, 0.768, 0.4358], ["P", 0.1325, 0.3694, 0.3929], ["P", 0.377, 0.1258, 0.3875], ["P", 0.122, 0.8936, 0.3985], ["P", 0.3704, 0.6277, 0.399], ["P", 0.6143, 0.3817, 0.3935], ["P", 0.8651, 0.1307, 0.3915], ["P", 0.6284, 0.8707, 0.3912], ["P", 0.8781, 0.6245, 0.3946], ["Ga", 0.0009, 0.2506, 0.3492], ["Ga", 0.2458, 0.0002, 0.3486], ["Ga", 0.0044, 0.7554, 0.3518], ["Ga", 0.2515, 0.5034, 0.3504], ["Ga", 0.502, 0.2536, 0.3471], ["Ga", 0.7497, 0.9987, 0.3477], ["Ga", 0.4975, 0.7434, 0.3505], ["Ga", 0.7499, 0.5018, 0.3502], ["P", 0.125, 0.125, 0.3051], ["P", 0.375, 0.375, 0.3051], ["P", 0.125, 0.625, 0.3051], ["P", 0.375, 0.875, 0.3051], ["P", 0.625, 0.125, 0.3051], ["P", 0.875, 0.375, 0.3051], ["P", 0.625, 0.625, 0.3051], ["P", 0.875, 0.875, 0.3051], ["Ga", 0.0, 0.0, 0.2615], ["Ga", 0.25, 0.25, 0.2615], ["Ga", 0.0, 0.5, 0.2615], ["Ga", 0.25, 0.75, 0.2615], ["Ga", 0.5, 0.0, 0.2615], ["Ga", 0.75, 0.25, 0.2615], ["Ga", 0.5, 0.5, 0.2615], ["Ga", 0.75, 0.75, 0.2615], ["P", 0.125, 0.375, 0.2179], ["P", 0.375, 0.125, 0.2179], ["P", 0.125, 0.875, 0.2179], ["P", 0.375, 0.625, 0.2179], ["P", 0.625, 0.375, 0.2179], ["P", 0.875, 0.125, 0.2179], ["P", 0.625, 0.875, 0.2179], ["P", 0.875, 0.625, 0.2179], ["Ga", 0.0, 0.25, 0.1743], ["Ga", 0.25, 0.0, 0.1743], ["Ga", 0.0, 0.75, 0.1743], ["Ga", 0.25, 0.5, 0.1743], ["Ga", 0.5, 0.25, 0.1743], ["Ga", 0.75, 0.0, 0.1743], ["Ga", 0.5, 0.75, 0.1743], ["Ga", 0.75, 0.5, 0.1743], ["P", 0.125, 0.125, 0.1307], ["P", 0.375, 0.375, 0.1307], ["P", 0.125, 0.625, 0.1307], ["P", 0.375, 0.875, 0.1307], ["P", 0.625, 0.125, 0.1307], ["P", 0.875, 0.375, 0.1307], ["P", 0.625, 0.625, 0.1307], ["P", 0.875, 0.875, 0.1307], ["Ga", 0.0011, 0.9988, 0.0856], ["Ga", 0.2499, 0.2478, 0.0875], ["Ga", 0.9965, 0.5045, 0.0862], ["Ga", 0.2505, 0.7484, 0.0861], ["Ga", 0.5011, 0.9963, 0.0886], ["Ga", 0.755, 0.2464, 0.0877], ["Ga", 0.5088, 0.4934, 0.0883], ["Ga", 0.7547, 0.7465, 0.0842], ["P", 0.13, 0.3807, 0.0467], ["P", 0.3627, 0.1065, 0.0452], ["P", 0.1144, 0.8645, 0.0404], ["P", 0.3911, 0.6232, 0.0471], ["P", 0.6246, 0.3612, 0.0438], ["P", 0.8879, 0.1346, 0.0422], ["P", 0.6355, 0.8871, 0.0445], ["P", 0.8679, 0.6109, 0.0351], ["Ga", 0.0096, 0.2689, 0.9984], ["Ga", 0.2553, 0.9693, 0.998], ["Ga", 0.0196, 0.7149, 0.9939], ["Ga", 0.2609, 0.5042, 0.0067], ["Ga", 0.5058, 0.2108, 0.0067], ["Ga", 0.7458, 0.0312, 0.0004], ["Ga", 0.5076, 0.7591, 0.0061], ["Ga", 0.7678, 0.4412, 0.9926], ["O", 0.2249, 0.7964, 0.4978], ["O", 0.828, 0.6389, 0.6462], ["O", 0.2343, 0.9165, 0.5772], ["Zr", 0.8326, 0.8546, 0.5242], ["O", 0.5779, 0.5571, 0.636], ["Zr", 0.2537, 0.2872, 0.9247], ["O", 0.4384, 0.0744, 0.5305], ["O", 0.1218, 0.0949, 0.7372], ["O", 0.4521, 0.7516, 0.5513], ["O", 0.2712, 0.9051, 0.8595], ["Zr", 0.1, 0.154, 0.6759], ["O", 0.2209, 0.2773, 0.6589], ["O", 0.9605, 0.897, 0.8687], ["O", 0.8442, 0.3523, 0.7828], ["O", 0.7344, 0.7536, 0.8903], ["O", 0.4735, 0.7414, 0.8122], ["O", 0.8771, 0.8878, 0.4598], ["Zr", 0.3652, 0.8737, 0.9164], ["O", 0.7472, 0.7636, 0.5755], ["Zr", 0.1519, 0.3723, 0.6043], ["Zr", 0.6337, 0.1385, 0.5231], ["O", 0.9608, 0.2535, 0.7101], ["Zr", 0.583, 0.2756, 0.9174], ["Zr", 0.8503, 0.5426, 0.7846], ["O", 0.7889, 0.1918, 0.5661], ["O", 0.3056, 0.7309, 0.6266], ["O", 0.5839, 0.1861, 0.7984], ["O", 0.7055, 0.8636, 0.7681], ["Ti", 0.6188, 0.8805, 0.7215], ["Zr", 0.2791, 0.4235, 0.7793], ["O", 0.2597, 0.2926, 0.5615], ["O", 0.2063, 0.8269, 0.7828], ["O", 0.4965, 0.5124, 0.7146], ["O", 0.7182, 0.7324, 0.4914], ["O", 0.9799, 0.1202, 0.4901], ["Zr", 0.2783, 0.7196, 0.8275], ["O", 0.4241, 0.3282, 0.8845], ["O", 0.1946, 0.1739, 0.879], ["O", 0.1595, 0.9736, 0.6673], ["O", 0.9128, 0.9536, 0.5737], ["O", 0.7684, 0.5015, 0.7189], ["Ti", 0.4749, 0.4608, 0.8529], ["O", 0.4744, 0.4429, 0.7949], ["O", 0.7847, 0.3709, 0.6434], ["O", 0.5614, 0.5973, 0.8751], ["O", 0.6367, 0.1456, 0.9746], ["O", 0.9734, 0.7211, 0.5294], ["Zr", 0.6106, 0.639, 0.5368], ["Zr", 0.6598, 0.623, 0.6835], ["O", 0.3289, 0.7021, 0.9003], ["O", 0.4763, 0.5185, 0.5667], ["Zr", 0.7393, 0.2413, 0.8286], ["O", 0.0277, 0.189, 0.6159], ["O", 0.5573, 0.5572, 0.4859], ["Zr", 0.8888, 0.9335, 0.806], ["O", 0.3831, 0.8549, 0.9822], ["O", 0.2196, 0.9769, 0.9393], ["O", 0.7266, 0.4985, 0.567], ["Zr", 0.3764, 0.4019, 0.6801], ["O", 0.5332, 0.9275, 0.9075], ["O", 0.5222, 0.0184, 0.7214], ["Zr", 0.5296, 0.1899, 0.7409], ["Ti", 0.4892, 0.6076, 0.7646], ["O", 0.3708, 0.2925, 0.7374], ["Ti", 0.3602, 0.2364, 0.5206], ["O", 0.6645, 0.6046, 0.7876], ["O", 0.6392, 0.3712, 0.8613], ["O", 0.2054, 0.5819, 0.5578], ["O", 0.3066, 0.5125, 0.8453], ["O", 0.8091, 0.9507, 0.9549], ["O", 0.9578, 0.8872, 0.7484], ["Zr", 0.7079, 0.9631, 0.903], ["O", 0.5019, 0.3106, 0.6484], ["O", 0.9907, 0.3933, 0.5682], ["O", 0.2987, 0.4828, 0.6268], ["Zr", 0.844, 0.8255, 0.6262], ["Zr", 0.6553, 0.7579, 0.827], ["Ti", 0.667, 0.6046, 0.921], ["Zr", 0.9176, 0.2746, 0.5151], ["O", 0.2966, 0.4631, 0.9501], ["O", 0.6899, 0.9732, 0.5294], ["O", 0.6843, 0.2481, 0.7142], ["O", 0.5945, 0.1174, 0.4571], ["O", 0.9495, 0.4022, 0.4757], ["O", 0.5369, 0.7335, 0.7236], ["O", 0.8444, 0.0155, 0.6481], ["Zr", 0.36, 0.9009, 0.5308], ["O", 0.8434, 0.1148, 0.7934], ["O", 0.1196, 0.5972, 0.4638], ["O", 0.8552, 0.7298, 0.8151], ["O", 0.3878, 0.3508, 0.4687], ["O", 0.1405, 0.2175, 0.9671], ["O", 0.2184, 0.4738, 0.7173], ["Zr", 0.0101, 0.2029, 0.7764], ["O", 0.1618, 0.6246, 0.9842], ["O", 0.7226, 0.935, 0.8401], ["O", 0.9934, 0.5698, 0.7449], ["O", 0.89, 0.2784, 0.8713], ["Ti", 0.344, 0.6131, 0.5882], ["O", 0.8964, 0.3578, 0.9654], ["Zr", 0.1827, 0.5959, 0.9178], ["O", 0.0956, 0.4259, 0.9069], ["Ti", 0.809, 0.3423, 0.7036], ["O", 0.6842, 0.1455, 0.8867], ["O", 0.0534, 0.0513, 0.8155], ["O", 0.7049, 0.8174, 0.6748], ["Ti", 0.0931, 0.5748, 0.6992], ["O", 0.7484, 0.2597, 0.4887], ["O", 0.0403, 0.4899, 0.6475], ["Ti", 0.929, 0.4142, 0.8977], ["Zr", 0.8742, 0.4952, 0.6089], ["O", 0.5988, 0.6819, 0.9645], ["O", 0.0248, 0.7861, 0.6213], ["O", 0.3192, 0.611, 0.7719], ["Ti", 0.178, 0.8437, 0.6268], ["O", 0.9142, 0.5195, 0.8472], ["O", 0.8378, 0.5617, 0.9203], ["O", 0.1147, 0.6719, 0.859], ["O", 0.0269, 0.7195, 0.934], ["Ti", 0.1197, 0.6697, 0.5145], ["Zr", 0.5851, 0.395, 0.5982], ["Zr", 0.1262, 0.8921, 0.7326], ["O", 0.5297, 0.2806, 0.5499], ["O", 0.4236, 0.2373, 0.9552], ["Ti", 0.8888, 0.0968, 0.6016], ["O", 0.2495, 0.1692, 0.4848], ["Zr", 0.1274, 0.01, 0.8731], ["Zr", 0.9276, 0.7013, 0.8775], ["O", 0.1303, 0.3298, 0.7938], ["O", 0.6508, 0.4334, 0.9464], ["O", 0.1404, 0.7338, 0.6954], ["O", 0.4003, 0.8997, 0.4626]]}, "structure_after_r2scan": {"lattice_angstrom": [[10.9, 0.0, 0.0], [0.0, 10.9, 0.0], [0.0, 0.0, 31.265]], "sites_fractional": [["Ga", 0.9743, 0.0173, 0.4423], ["Ga", 0.2711, 0.2571, 0.4333], ["Ga", 0.0098, 0.4954, 0.4352], ["Ga", 0.2755, 0.7928, 0.4386], ["Ga", 0.4986, 0.0013, 0.4291], ["Ga", 0.7118, 0.2291, 0.4313], ["Ga", 0.4792, 0.4796, 0.4428], ["Ga", 0.767, 0.7664, 0.4351], ["P", 0.1311, 0.3712, 0.392], ["P", 0.3751, 0.1257, 0.3873], ["P", 0.1212, 0.8925, 0.3983], ["P", 0.3702, 0.6282, 0.3987], ["P", 0.6141, 0.3812, 0.3929], ["P", 0.866, 0.1309, 0.3915], ["P", 0.6278, 0.8709, 0.3911], ["P", 0.8773, 0.6222, 0.3947], ["Ga", 0.0002, 0.2505, 0.3488], ["Ga", 0.2452, 0.9992, 0.3483], ["Ga", 0.0036, 0.7538, 0.3517], ["Ga", 0.2519, 0.5042, 0.35], ["Ga", 0.5014, 0.2527, 0.347], ["Ga", 0.7498, 0.9988, 0.3478], ["Ga", 0.4975, 0.7441, 0.3502], ["Ga", 0.7493, 0.5009, 0.3498], ["P", 0.125, 0.125, 0.3051], ["P", 0.375, 0.375, 0.3051], ["P", 0.125, 0.625, 0.3051], ["P", 0.375, 0.875, 0.3051], ["P", 0.625, 0.125, 0.3051], ["P", 0.875, 0.375, 0.3051], ["P", 0.625, 0.625, 0.3051], ["P", 0.875, 0.875, 0.3051], ["Ga", 0.0, 0.0, 0.2615], ["Ga", 0.25, 0.25, 0.2615], ["Ga", 0.0, 0.5, 0.2615], ["Ga", 0.25, 0.75, 0.2615], ["Ga", 0.5, 0.0, 0.2615], ["Ga", 0.75, 0.25, 0.2615], ["Ga", 0.5, 0.5, 0.2615], ["Ga", 0.75, 0.75, 0.2615], ["P", 0.125, 0.375, 0.2179], ["P", 0.375, 0.125, 0.2179], ["P", 0.125, 0.875, 0.2179], ["P", 0.375, 0.625, 0.2179], ["P", 0.625, 0.375, 0.2179], ["P", 0.875, 0.125, 0.2179], ["P", 0.625, 0.875, 0.2179], ["P", 0.875, 0.625, 0.2179], ["Ga", 0.0, 0.25, 0.1743], ["Ga", 0.25, 0.0, 0.1743], ["Ga", 0.0, 0.75, 0.1743], ["Ga", 0.25, 0.5, 0.1743], ["Ga", 0.5, 0.25, 0.1743], ["Ga", 0.75, 0.0, 0.1743], ["Ga", 0.5, 0.75, 0.1743], ["Ga", 0.75, 0.5, 0.1743], ["P", 0.125, 0.125, 0.1307], ["P", 0.375, 0.375, 0.1307], ["P", 0.125, 0.625, 0.1307], ["P", 0.375, 0.875, 0.1307], ["P", 0.625, 0.125, 0.1307], ["P", 0.875, 0.375, 0.1307], ["P", 0.625, 0.625, 0.1307], ["P", 0.875, 0.875, 0.1307], ["Ga", 0.9999, 0.9999, 0.0855], ["Ga", 0.2491, 0.2482, 0.0874], ["Ga", 0.996, 0.5047, 0.0859], ["Ga", 0.2493, 0.7493, 0.086], ["Ga", 0.5003, 0.9973, 0.0883], ["Ga", 0.7533, 0.248, 0.0872], ["Ga", 0.5082, 0.4943, 0.0881], ["Ga", 0.7538, 0.7473, 0.0841], ["P", 0.1291, 0.3808, 0.046], ["P", 0.3613, 0.1074, 0.0445], ["P", 0.1134, 0.8659, 0.04], ["P", 0.3901, 0.6248, 0.0465], ["P", 0.6234, 0.3632, 0.0427], ["P", 0.8866, 0.1365, 0.0416], ["P", 0.6354, 0.8892, 0.0438], ["P", 0.8665, 0.6116, 0.0345], ["Ga", 0.0068, 0.2717, 0.9971], ["Ga", 0.2531, 0.9713, 0.997], ["Ga", 0.0181, 0.7172, 0.9933], ["Ga", 0.2589, 0.5061, 0.006], ["Ga", 0.504, 0.2132, 0.0058], ["Ga", 0.7437, 0.0347, 0.9994], ["Ga", 0.5054, 0.7621, 0.0057], ["Ga", 0.7662, 0.4444, 0.9913], ["O", 0.2244, 0.7945, 0.497], ["O", 0.8173, 0.635, 0.6442], ["O", 0.2247, 0.9221, 0.574], ["Zr", 0.8282, 0.8615, 0.5234], ["O", 0.5647, 0.5527, 0.6361], ["Zr", 0.252, 0.2891, 0.9241], ["O", 0.4326, 0.0782, 0.5289], ["O", 0.1237, 0.1012, 0.7358], ["O", 0.4505, 0.7565, 0.5506], ["O", 0.2707, 0.9062, 0.8587], ["Zr", 0.1043, 0.167, 0.6743], ["O", 0.2147, 0.2958, 0.6517], ["O", 0.9612, 0.9, 0.868], ["O", 0.8408, 0.3581, 0.7795], ["O", 0.7329, 0.7576, 0.8887], ["O", 0.4707, 0.7447, 0.8117], ["O", 0.8743, 0.8869, 0.4587], ["Zr", 0.3654, 0.8741, 0.9156], ["O", 0.7406, 0.7621, 0.573], ["Zr", 0.1611, 0.4078, 0.5995], ["Zr", 0.6274, 0.1424, 0.5219], ["O", 0.9639, 0.2598, 0.7111], ["Zr", 0.5809, 0.2782, 0.9166], ["Zr", 0.8489, 0.5514, 0.7832], ["O", 0.7731, 0.1988, 0.5664], ["O", 0.3044, 0.7474, 0.6248], ["O", 0.5798, 0.1866, 0.7975], ["O", 0.6956, 0.8662, 0.7666], ["Ti", 0.6096, 0.8799, 0.7197], ["Zr", 0.278, 0.427, 0.7774], ["O", 0.2551, 0.3053, 0.5586], ["O", 0.2032, 0.8308, 0.7819], ["O", 0.4966, 0.513, 0.7156], ["O", 0.7188, 0.7334, 0.4906], ["O", 0.9724, 0.1109, 0.492], ["Zr", 0.2745, 0.7233, 0.8269], ["O", 0.4217, 0.3287, 0.8833], ["O", 0.1957, 0.1764, 0.8776], ["O", 0.1657, 0.9831, 0.6661], ["O", 0.8977, 0.9561, 0.5755], ["O", 0.7664, 0.5073, 0.7195], ["Ti", 0.4697, 0.464, 0.8528], ["O", 0.4711, 0.4465, 0.7944], ["O", 0.7901, 0.3673, 0.648], ["O", 0.5594, 0.5984, 0.8745], ["O", 0.6343, 0.1485, 0.973], ["O", 0.9737, 0.731, 0.5294], ["Zr", 0.612, 0.6403, 0.5355], ["Zr", 0.6504, 0.6187, 0.6836], ["O", 0.3258, 0.7036, 0.8999], ["O", 0.4729, 0.5256, 0.5644], ["Zr", 0.7354, 0.2437, 0.8273], ["O", 0.9983, 0.1635, 0.6233], ["O", 0.5604, 0.5568, 0.4843], ["Zr", 0.8914, 0.9385, 0.8053], ["O", 0.3821, 0.8588, 0.9813], ["O", 0.2181, 0.9777, 0.9379], ["O", 0.7221, 0.496, 0.568], ["Zr", 0.3792, 0.4091, 0.6784], ["O", 0.5331, 0.927, 0.9047], ["O", 0.5145, 0.019, 0.719], ["Zr", 0.5247, 0.189, 0.7401], ["Ti", 0.4859, 0.6128, 0.7657], ["O", 0.3687, 0.2967, 0.7348], ["Ti", 0.3536, 0.2413, 0.5186], ["O", 0.6621, 0.6113, 0.7869], ["O", 0.6361, 0.3722, 0.8601], ["O", 0.2011, 0.5832, 0.5602], ["O", 0.3044, 0.5167, 0.8449], ["O", 0.8082, 0.9562, 0.9536], ["O", 0.9576, 0.896, 0.7467], ["Zr", 0.7071, 0.9669, 0.9019], ["O", 0.4959, 0.3099, 0.6457], ["O", 0.9893, 0.3894, 0.5696], ["O", 0.308, 0.5033, 0.6272], ["Zr", 0.8308, 0.8219, 0.6256], ["Zr", 0.6538, 0.7658, 0.8256], ["Ti", 0.6649, 0.6095, 0.92], ["Zr", 0.9156, 0.2687, 0.5164], ["O", 0.2923, 0.465, 0.9489], ["O", 0.6826, 0.9756, 0.5271], ["O", 0.6807, 0.2492, 0.7154], ["O", 0.5925, 0.1207, 0.4559], ["O", 0.9544, 0.3897, 0.4752], ["O", 0.5251, 0.7348, 0.7226], ["O", 0.7906, 0.0046, 0.6457], ["Zr", 0.3562, 0.9059, 0.5296], ["O", 0.8442, 0.1198, 0.7923], ["O", 0.1129, 0.594, 0.4661], ["O", 0.8549, 0.7364, 0.8133], ["O", 0.3832, 0.3527, 0.4669], ["O", 0.1361, 0.219, 0.9651], ["O", 0.2185, 0.479, 0.7154], ["Zr", 0.0124, 0.2053, 0.7761], ["O", 0.1594, 0.6262, 0.9835], ["O", 0.7254, 0.9406, 0.8386], ["O", 0.9924, 0.5771, 0.7432], ["O", 0.889, 0.283, 0.8681], ["Ti", 0.3478, 0.6297, 0.5874], ["O", 0.8935, 0.3599, 0.9634], ["Zr", 0.1799, 0.5982, 0.9173], ["O", 0.0905, 0.4304, 0.9049], ["Ti", 0.8088, 0.3438, 0.7093], ["O", 0.683, 0.1489, 0.8851], ["O", 0.0548, 0.053, 0.8147], ["O", 0.6951, 0.8069, 0.6748], ["Ti", 0.0946, 0.5835, 0.6979], ["O", 0.7475, 0.2598, 0.4882], ["O", 0.0424, 0.5067, 0.6451], ["Ti", 0.9248, 0.4173, 0.8964], ["Zr", 0.8699, 0.4864, 0.611], ["O", 0.5959, 0.6874, 0.9632], ["O", 0.0168, 0.7995, 0.6235], ["O", 0.3155, 0.615, 0.7714], ["Ti", 0.1716, 0.856, 0.6254], ["O", 0.9092, 0.5248, 0.846], ["O", 0.8355, 0.566, 0.9194], ["O", 0.1119, 0.675, 0.8581], ["O", 0.0249, 0.7213, 0.9331], ["Ti", 0.1169, 0.6725, 0.5153], ["Zr", 0.5756, 0.3969, 0.5953], ["Zr", 0.1274, 0.9002, 0.7315], ["O", 0.5201, 0.2861, 0.5466], ["O", 0.4212, 0.2404, 0.9544], ["Ti", 0.8564, 0.0932, 0.6049], ["O", 0.2429, 0.171, 0.4833], ["Zr", 0.1282, 0.0122, 0.8731], ["Zr", 0.9264, 0.7048, 0.8768], ["O", 0.131, 0.3341, 0.7927], ["O", 0.6488, 0.437, 0.9451], ["O", 0.1432, 0.7412, 0.6944], ["O", 0.3981, 0.9007, 0.4619]]}, "definitions": "The barrier for holes is the channel's valence edge less the insulator's, and that for electrons is the insulator's conduction edge less the channel's. By our own rule, the glass's valence edge passes over one filled level for every 20 anions, which in oxides usually puts it 0.2 to 0.7 eV under the highest, and with nitrogen can put it further. Its conduction edge passes over up to as many empty levels that are spread over fewer than ten atoms.", "run_times": ["r²SCAN and HSE06 on the channel's crystal in our DFT code (8 atoms): 15 s on 16 vCPUs (AMD EPYC).", "melt, quench and vibrations of the glass with PET-MAD, 6 runs (99 atoms): 1,515 to 1,631 s each on 4 vCPUs (AMD EPYC).", "r²SCAN relaxation of the glass in our DFT code, 6 runs (99 atoms): 95 to 451 s each on 16 vCPUs (AMD EPYC, Intel Xeon).", "levels of the glass in our DFT code, once with HSE06 and twice with dielectric-dependent PBE0, 6 runs (99 atoms): 178 to 382 s each on 16 vCPUs (AMD EPYC, Intel Xeon).", "melt and quench of the insulator on the channel with PET-MAD, 10 runs (220 atoms): 742 to 2,290 s each on 16 vCPUs (AMD EPYC, Intel Xeon).", "r²SCAN relaxation of the stack in our DFT code, 10 runs (220 atoms): 167 to 318 s each on 16 vCPUs (AMD EPYC, Intel Xeon)."]}